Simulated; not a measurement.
{"series": "Capture at the (0/-1) level of Fe on a cation's site, in several hosts", "what_changes": "the host", "about": "These values are gathered from the members' own records, and the series may have further members that aren't given here. A pair of members is compared in the methods that have both. The methods disagree on it if two put it in opposite orders, each by more than any stated margin, and it's otherwise too close to tell if one is within that margin. Signs are counted likewise. A percentage is null where the mean size is within the margin. Agreement between methods doesn't show that they're right.", "quantities": [{"quantity": "the level above the valence band, in eV", "methods_and_checks": ["DFT, in supercells of 120 to 224 sites, with the screened hybrid HSE06, r²SCAN with 1/ε∞ of exact exchange (DD-r²SCAN), the middle-range hybrid HISS and plain r²SCAN. Each has its own band edges and its own curves, along the line between the two charges' minima. A small v is a vacancy. HSE06's levels passed their lab check, missing 55 measured ones, mostly in Si, Ge and GaN, by 0.13 eV on average (10% of the gap), while HISS's and r²SCAN's failed it. HSE06's differences within a host missed by 0.14 eV, nearly their own mean size, its only three in oxides were about 0.4 eV too shallow, and no gate oxide or silicon nitride was checked."], "members": [{"member": "Fe_Ga in In₀.₅Ga₀.₅As, with In and Ga in alternate (001) planes (the real alloy is mostly random)", "note": "Its own record has further notes. It's outside the gap in HISS and r²SCAN.", "HISS": 0.0}, {"member": "Fe_Ga in zinc-blende GaAs", "HSE06": 0.34, "DD-r²SCAN": 0.56, "r²SCAN": 0.48}, {"member": "Fe_In in zinc-blende InP", "note": "Its own record has further notes.", "HSE06": 0.58, "DD-r²SCAN": 0.82, "r²SCAN": 0.71}, {"member": "Fe_B in zinc-blende BAs", "note": "Its own record has further notes.", "HSE06": 0.55}, {"member": "Fe_Al in zinc-blende AlAs", "HSE06": 0.81, "DD-r²SCAN": 1.1, "r²SCAN": 0.98}, {"member": "Fe_Zn in zinc-blende ZnTe", "HSE06": 1.82, "DD-r²SCAN": 1.85, "HISS": 2.04, "r²SCAN": 1.3}, {"member": "Fe_Sn in rutile SnO₂", "DD-r²SCAN": 1.14, "HISS": 1.06, "r²SCAN": 0.77}, {"member": "Fe_Ga in wurtzite GaN", "note": "Its own record has further notes. It's outside the gap in r²SCAN.", "HSE06": 2.72, "DD-r²SCAN": 3.07, "HISS": 2.76, "r²SCAN": 2.48}, {"member": "Fe_Ti in rutile TiO₂", "note": "Its own record has further notes.", "HSE06": 0.62, "DD-r²SCAN": 0.71, "HISS": 0.71}, {"member": "Fe_Ti in anatase TiO₂", "HSE06": 1.11, "DD-r²SCAN": 1.22}, {"member": "Fe_Ga in β-Ga₂O₃", "note": "It lies on site 2 of Ga's 2 kinds (6 O at a mean 2.00 Å in the crystal). Its own record has further notes. It's outside the gap in r²SCAN.", "HSE06": 3.76, "DD-r²SCAN": 4.56, "HISS": 4.07, "r²SCAN": 3.16}, {"member": "Fe_La in hexagonal La₂O₃", "note": "Its own record has further notes.", "HSE06": 3.1, "DD-r²SCAN": 3.71, "HISS": 3.4, "r²SCAN": 2.68}, {"member": "Fe_Zr in monoclinic ZrO₂", "note": "Its own record has further notes.", "HSE06": 0.79, "DD-r²SCAN": 0.99, "r²SCAN": 0.69}, {"member": "Fe_Al in rhombohedral LaAlO₃", "HSE06": 3.68, "DD-r²SCAN": 4.3, "HISS": 4.0, "r²SCAN": 3.16}, {"member": "Fe_Al in wurtzite AlN", "HSE06": 3.35, "DD-r²SCAN": 3.94, "HISS": 3.51, "r²SCAN": 3.09}, {"member": "Fe_Hf in Hf₀.₅Zr₀.₅O₂ in hafnia's polar orthorhombic form, with Hf and Zr in alternate (001) planes", "note": "Its own record has further notes. The search for starts, in HSE06 or r²SCAN, met a state well under its own lowest Fe_Hf(0), at this charge or another, in which the host had rearranged further or another defect had formed. That state wasn't taken as a start.", "HSE06": 0.86, "DD-r²SCAN": 1.29, "HISS": 1.41, "r²SCAN": 0.22}, {"member": "Fe_Y in bixbyite Y₂O₃", "note": "It lies on site 1 of Y's 2 kinds (6 O at a mean 2.28 Å in the crystal).", "HSE06": 3.29, "DD-r²SCAN": 4.13, "HISS": 3.58, "r²SCAN": 2.94}, {"member": "Fe_Hf in monoclinic HfO₂", "note": "Its own record has further notes.", "HSE06": 0.72, "HISS": 0.86}, {"member": "Fe_Si in β-Si₃N₄", "note": "Its own record has further notes.", "HSE06": 0.74, "HISS": 1.14, "r²SCAN": 0.58}, {"member": "Fe_B in cubic BN", "HSE06": 3.22, "DD-r²SCAN": 3.74, "HISS": 3.45, "r²SCAN": 2.85}, {"member": "Fe_Mg in rock-salt MgO", "HSE06": 6.0, "DD-r²SCAN": 7.47, "HISS": 6.68, "r²SCAN": 5.07}, {"member": "Fe_Si in orthorhombic Si₂N₂O", "HSE06": 1.09, "DD-r²SCAN": 1.74, "HISS": 1.35, "r²SCAN": 1.05}, {"member": "Fe_Hf in hafnon, HfSiO₄", "note": "Its own record has further notes.", "DD-r²SCAN": 1.39, "HISS": 1.17}, {"member": "Fe_Si in α-quartz SiO₂", "note": "Its own record has further notes.", "HSE06": 2.33, "DD-r²SCAN": 2.99, "HISS": 2.58, "r²SCAN": 2.11}, {"member": "Fe_Al in α-Al₂O₃", "HSE06": 4.22, "DD-r²SCAN": 5.33, "HISS": 4.52, "r²SCAN": 3.72}]}, {"quantity": "the mean of the two charges' relaxation energies, in eV", "methods_and_checks": ["DFT, in supercells of 120 to 224 sites, with the screened hybrid HSE06, r²SCAN with 1/ε∞ of exact exchange (DD-r²SCAN), the middle-range hybrid HISS and plain r²SCAN. Each has its own band edges and its own curves, along the line between the two charges' minima. A small v is a vacancy. These missed their lab check: 20 in HSE06, mostly in GaN, were too large by 0.17 eV on average (53% of their mean), as an offset and not a factor, though changes within a host were good to 28%."], "members": [{"member": "Fe_Ga in In₀.₅Ga₀.₅As, with In and Ga in alternate (001) planes (the real alloy is mostly random)", "note": "Its own record has further notes.", "HISS": 0.11}, {"member": "Fe_Ga in zinc-blende GaAs"}, {"member": "Fe_In in zinc-blende InP", "note": "Its own record has further notes.", "DD-r²SCAN": 0.11}, {"member": "Fe_B in zinc-blende BAs", "note": "Its own record has further notes.", "HSE06": 0.04, "DD-r²SCAN": 0.05, "HISS": 0.04, "r²SCAN": 0.05}, {"member": "Fe_Al in zinc-blende AlAs"}, {"member": "Fe_Zn in zinc-blende ZnTe"}, {"member": "Fe_Sn in rutile SnO₂", "HSE06": 0.94, "HISS": 1.01, "r²SCAN": 0.86}, {"member": "Fe_Ga in wurtzite GaN", "note": "Its own record has further notes.", "DD-r²SCAN": 0.56, "HISS": 0.62}, {"member": "Fe_Ti in rutile TiO₂", "note": "Its own record has further notes. HSE06's and DD-r²SCAN's rest on an extended curve.", "HSE06": 1.21, "DD-r²SCAN": 1.16, "HISS": 1.28}, {"member": "Fe_Ti in anatase TiO₂", "HSE06": 1.16, "DD-r²SCAN": 1.12, "HISS": 1.24}, {"member": "Fe_Ga in β-Ga₂O₃", "note": "It lies on site 2 of Ga's 2 kinds (6 O at a mean 2.00 Å in the crystal). Its own record has further notes. r²SCAN's rests on an extended curve.", "HSE06": 0.95, "HISS": 1.05, "r²SCAN": 0.69}, {"member": "Fe_La in hexagonal La₂O₃", "note": "Its own record has further notes.", "HSE06": 1.56, "DD-r²SCAN": 1.62, "r²SCAN": 1.38}, {"member": "Fe_Zr in monoclinic ZrO₂", "note": "Its own record has further notes. HSE06's and r²SCAN's rest on an extended curve.", "HSE06": 1.09, "DD-r²SCAN": 1.03, "HISS": 1.13, "r²SCAN": 1.01}, {"member": "Fe_Al in rhombohedral LaAlO₃", "HSE06": 1.01, "DD-r²SCAN": 1.05, "HISS": 1.09, "r²SCAN": 0.89}, {"member": "Fe_Al in wurtzite AlN", "HSE06": 0.69, "DD-r²SCAN": 0.73, "r²SCAN": 0.62}, {"member": "Fe_Hf in Hf₀.₅Zr₀.₅O₂ in hafnia's polar orthorhombic form, with Hf and Zr in alternate (001) planes", "note": "Its own record has further notes. HSE06's and r²SCAN's rest on an extended curve.", "HSE06": 1.2, "DD-r²SCAN": 1.28}, {"member": "Fe_Y in bixbyite Y₂O₃", "note": "It lies on site 1 of Y's 2 kinds (6 O at a mean 2.28 Å in the crystal).", "HSE06": 1.23, "DD-r²SCAN": 1.32, "HISS": 1.35, "r²SCAN": 1.07}, {"member": "Fe_Hf in monoclinic HfO₂", "note": "Its own record has further notes. HSE06's, DD-r²SCAN's and r²SCAN's rest on an extended curve.", "HSE06": 1.05, "HISS": 1.09, "r²SCAN": 0.96}, {"member": "Fe_Si in β-Si₃N₄", "note": "Its own record has further notes. HSE06's and r²SCAN's rest on an extended curve.", "DD-r²SCAN": 0.8, "HISS": 0.85}, {"member": "Fe_B in cubic BN", "DD-r²SCAN": 0.42, "r²SCAN": 0.37}, {"member": "Fe_Mg in rock-salt MgO", "note": "r²SCAN's rests on an extended curve.", "HSE06": 1.24, "DD-r²SCAN": 1.31, "HISS": 1.31, "r²SCAN": 1.17}, {"member": "Fe_Si in orthorhombic Si₂N₂O", "HSE06": 0.77, "DD-r²SCAN": 0.95, "HISS": 0.94, "r²SCAN": 0.73}, {"member": "Fe_Hf in hafnon, HfSiO₄", "note": "Its own record has further notes. HSE06's, DD-r²SCAN's and HISS's rest on an extended curve.", "HSE06": 1.15}, {"member": "Fe_Si in α-quartz SiO₂", "note": "Its own record has further notes.", "HSE06": 1.27, "DD-r²SCAN": 1.23, "HISS": 1.39, "r²SCAN": 1.18}, {"member": "Fe_Al in α-Al₂O₃", "HSE06": 1.13, "DD-r²SCAN": 1.21, "HISS": 1.2, "r²SCAN": 1.07}]}, {"quantity": "the classical barrier to capturing an electron, in eV, where the level is in the gap and the curves give one under 2.5", "methods_and_checks": ["DFT, in supercells of 120 to 224 sites, with the screened hybrid HSE06, r²SCAN with 1/ε∞ of exact exchange (DD-r²SCAN), the middle-range hybrid HISS and plain r²SCAN. Each has its own band edges and its own curves, along the line between the two charges' minima. A small v is a vacancy. These missed their lab check: half of 16 in HSE06 were 0.12 to 2.3 eV where the measured activation energy is under 0.09, so a high one doesn't show that the real capture is slow."], "members": [{"member": "Fe_Ga in In₀.₅Ga₀.₅As, with In and Ga in alternate (001) planes (the real alloy is mostly random)", "note": "Its own record has further notes.", "DD-r²SCAN": 0.04}, {"member": "Fe_Ga in zinc-blende GaAs", "note": "HSE06's is over 2.5."}, {"member": "Fe_In in zinc-blende InP", "note": "Its own record has further notes."}, {"member": "Fe_B in zinc-blende BAs", "note": "Its own record has further notes. HSE06's is over 2.5."}, {"member": "Fe_Al in zinc-blende AlAs", "note": "HSE06's is over 2.5."}, {"member": "Fe_Zn in zinc-blende ZnTe"}, {"member": "Fe_Sn in rutile SnO₂", "r²SCAN": 0.0}, {"member": "Fe_Ga in wurtzite GaN", "note": "Its own record has further notes.", "HSE06": 0.0, "DD-r²SCAN": 0.0}, {"member": "Fe_Ti in rutile TiO₂", "note": "Its own record has further notes. DD-r²SCAN's and r²SCAN's rest on an extended curve.", "r²SCAN": 0.05}, {"member": "Fe_Ti in anatase TiO₂", "r²SCAN": 0.05}, {"member": "Fe_Ga in β-Ga₂O₃", "note": "It lies on site 2 of Ga's 2 kinds (6 O at a mean 2.00 Å in the crystal). Its own record has further notes.", "HSE06": 0.06, "DD-r²SCAN": 0.0, "HISS": 0.02}, {"member": "Fe_La in hexagonal La₂O₃", "note": "Its own record has further notes. HSE06's is 0.2 to 0.4, by where the extension begins. r²SCAN's rests on an extended curve.", "r²SCAN": 0.03}, {"member": "Fe_Zr in monoclinic ZrO₂", "note": "Its own record has further notes. r²SCAN's rests on an extended curve."}, {"member": "Fe_Al in rhombohedral LaAlO₃", "note": "HSE06's, DD-r²SCAN's, HISS's and r²SCAN's rest on an extended curve.", "r²SCAN": 0.04}, {"member": "Fe_Al in wurtzite AlN"}, {"member": "Fe_Hf in Hf₀.₅Zr₀.₅O₂ in hafnia's polar orthorhombic form, with Hf and Zr in alternate (001) planes", "note": "Its own record has further notes. HSE06's is over 2.5. r²SCAN's rests on an extended curve."}, {"member": "Fe_Y in bixbyite Y₂O₃", "note": "It lies on site 1 of Y's 2 kinds (6 O at a mean 2.28 Å in the crystal)."}, {"member": "Fe_Hf in monoclinic HfO₂", "note": "Its own record has further notes."}, {"member": "Fe_Si in β-Si₃N₄", "note": "Its own record has further notes. HSE06's is over 2.5."}, {"member": "Fe_B in cubic BN", "note": "HSE06's is over 2.5."}, {"member": "Fe_Mg in rock-salt MgO", "note": "r²SCAN's rests on an extended curve.", "DD-r²SCAN": 0.0, "HISS": 0.01, "r²SCAN": 0.06}, {"member": "Fe_Si in orthorhombic Si₂N₂O", "note": "HSE06's is over 2.5."}, {"member": "Fe_Hf in hafnon, HfSiO₄", "note": "Its own record has further notes. HSE06's is over 2.5."}, {"member": "Fe_Si in α-quartz SiO₂", "note": "Its own record has further notes. HSE06's is over 2.5."}, {"member": "Fe_Al in α-Al₂O₃", "note": "HSE06's and r²SCAN's rest on an extended curve."}]}, {"quantity": "the classical barrier to capturing a hole, in eV, where the level is in the gap and the curves give one under 2.5", "methods_and_checks": ["DFT, in supercells of 120 to 224 sites, with the screened hybrid HSE06, r²SCAN with 1/ε∞ of exact exchange (DD-r²SCAN), the middle-range hybrid HISS and plain r²SCAN. Each has its own band edges and its own curves, along the line between the two charges' minima. A small v is a vacancy. These missed their lab check: half of 16 in HSE06 were 0.12 to 2.3 eV where the measured activation energy is under 0.09, so a high one doesn't show that the real capture is slow."], "members": [{"member": "Fe_Ga in In₀.₅Ga₀.₅As, with In and Ga in alternate (001) planes (the real alloy is mostly random)", "note": "Its own record has further notes.", "HSE06": 0.04}, {"member": "Fe_Ga in zinc-blende GaAs", "HISS": 0.01}, {"member": "Fe_In in zinc-blende InP", "note": "Its own record has further notes."}, {"member": "Fe_B in zinc-blende BAs", "note": "Its own record has further notes."}, {"member": "Fe_Al in zinc-blende AlAs"}, {"member": "Fe_Zn in zinc-blende ZnTe", "note": "HSE06's is over 2.5."}, {"member": "Fe_Sn in rutile SnO₂", "note": "HSE06's, DD-r²SCAN's and HISS's rest on an extended curve.", "HSE06": 0.0, "DD-r²SCAN": 0.05, "HISS": 0.01, "r²SCAN": 0.0}, {"member": "Fe_Ga in wurtzite GaN", "note": "Its own record has further notes."}, {"member": "Fe_Ti in rutile TiO₂", "note": "Its own record has further notes. HSE06's, DD-r²SCAN's and r²SCAN's rest on an extended curve.", "HSE06": 0.06, "DD-r²SCAN": 0.03, "HISS": 0.05, "r²SCAN": 0.04}, {"member": "Fe_Ti in anatase TiO₂", "note": "DD-r²SCAN's, HISS's and r²SCAN's rest on an extended curve.", "HSE06": 0.0, "DD-r²SCAN": 0.01, "HISS": 0.0, "r²SCAN": 0.0}, {"member": "Fe_Ga in β-Ga₂O₃", "note": "It lies on site 2 of Ga's 2 kinds (6 O at a mean 2.00 Å in the crystal). Its own record has further notes."}, {"member": "Fe_La in hexagonal La₂O₃", "note": "Its own record has further notes."}, {"member": "Fe_Zr in monoclinic ZrO₂", "note": "Its own record has further notes. HSE06's, DD-r²SCAN's and r²SCAN's rest on an extended curve.", "HSE06": 0.01, "DD-r²SCAN": 0.01, "HISS": 0.0, "r²SCAN": 0.01}, {"member": "Fe_Al in rhombohedral LaAlO₃"}, {"member": "Fe_Al in wurtzite AlN", "note": "HSE06's is over 2.5."}, {"member": "Fe_Hf in Hf₀.₅Zr₀.₅O₂ in hafnia's polar orthorhombic form, with Hf and Zr in alternate (001) planes", "note": "Its own record has further notes. HSE06's, DD-r²SCAN's and r²SCAN's rest on an extended curve.", "HSE06": 0.02, "DD-r²SCAN": 0.0, "HISS": 0.0}, {"member": "Fe_Y in bixbyite Y₂O₃", "note": "It lies on site 1 of Y's 2 kinds (6 O at a mean 2.28 Å in the crystal)."}, {"member": "Fe_Hf in monoclinic HfO₂", "note": "Its own record has further notes. HSE06's, DD-r²SCAN's and r²SCAN's rest on an extended curve.", "HSE06": 0.01, "DD-r²SCAN": 0.0, "HISS": 0.0, "r²SCAN": 0.02}, {"member": "Fe_Si in β-Si₃N₄", "note": "Its own record has further notes. HSE06's, DD-r²SCAN's, HISS's and r²SCAN's rest on an extended curve.", "HSE06": 0.01, "HISS": 0.04, "r²SCAN": 0.0}, {"member": "Fe_B in cubic BN", "note": "HSE06's is over 2.5."}, {"member": "Fe_Mg in rock-salt MgO", "note": "HSE06's is over 2.5."}, {"member": "Fe_Si in orthorhombic Si₂N₂O", "note": "HSE06's, DD-r²SCAN's, HISS's and r²SCAN's rest on an extended curve."}, {"member": "Fe_Hf in hafnon, HfSiO₄", "note": "Its own record has further notes. HSE06's, DD-r²SCAN's and HISS's rest on an extended curve.", "HSE06": 0.03, "DD-r²SCAN": 0.0, "HISS": 0.02}, {"member": "Fe_Si in α-quartz SiO₂", "note": "Its own record has further notes. HSE06's, DD-r²SCAN's, HISS's and r²SCAN's rest on an extended curve."}, {"member": "Fe_Al in α-Al₂O₃"}]}]}